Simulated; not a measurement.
{"formula": "Co2FeSi", "space_group": "Fm-3m", "property": "dilute substitutional solute", "of": {"solute": "P"}, "method": {"name": "r²SCAN supercell, relaxed in a fixed cell and corrected for its strain", "program": "dft", "known_error": "In pure non-magnetic metals, plain r²SCAN missed 22 measured heats of solution by 0.13 eV on average and up to 0.5, 32 changes of volume by 0.6 Å³ and up to 3.8, with transition metals' the worst, and 18 bindings with a vacancy by 0.07 eV and up to 0.2, and all three heats at saturation were 0.3 to 0.7 eV too high; no compound was checked; no magnet was checked in this functional."}, "notes": ["One atom of P took the place of one of Si or Fe or Co in a ferromagnetic supercell of 64 atoms that repeats every 9.7 Å, and the atoms were relaxed in the fixed cell. Each of three unlike sites was calculated.", "The remaining notes are on the crystal's structure and ground state.", "r²SCAN can give a metal moments that are too large, or that the real one lacks, and can choose the wrong order."], "structure": {"cell": {"a": 5.6}, "sites": [["Co", "8c", 0.25, 0.25, 0.25], ["Fe", "4a", 0, 0, 0], ["Si", "4b", 0.5, 0.5, 0.5]], "relaxed_in": "r²SCAN", "starting_structure": "a calculated one from the Materials Project"}, "values": {"replaces": "Si", "heat_of_solution_from_its_element_eV": -0.36, "chemical_potential_of_the_replaced_atom_for_that_heat_from_its_element_eV": -1.23, "heat_of_solution_at_saturation_eV": 0.75, "change_of_volume_Å3_per_solute_atom": 0.2, "solute_moment_μB": 0.1}, "ground_state": {"method": "r²SCAN", "program": "dft", "energy_above_hull_meV_per_atom": 0, "magnetic_order": "ferromagnetic"}, "notes_on_the_results": {"notes": ["Its heat of solution on Si is −0.36 eV, counted from black P (space group Cmce; measured enthalpies usually start from red P or else from white P, which lies higher), so dissolving it gives off heat. That is for the growth of the host that favours the solute most, with a chemical potential, counted from the element at 0 K, of −1.23 eV for Si, in equilibrium with elemental Co and solid Fe₃Co₄ from Alexandria. The heat would be 0.53 eV on Fe and 2.78 eV on Co, in the growth that favours each. So those differences needn't be site preferences. The P prefers the site of Si to that of Fe by 1.13 eV where the host is grown poorest in Si, and the site of Si to that of Fe by 0.60 eV where it is poorest in Fe or Co. At saturation the heat on Si is 0.75 eV, with chemical potentials, counted from the elements at 0 K, of −0.86 eV for P and −0.97 eV for Si, in equilibrium with solid Co₂P (structure by analogy), solid FeCo from the Materials Project and solid FeCoP from the Materials Project. That heat depends on how stable solid Co₂P really is, for which only a predicted structure was used. The higher the heat at saturation, the less dissolves.", "With the P on Si, relaxing moves the nearest atoms: 8 Co by 0.02 Å inwards; 6 Fe by 0.02 Å outwards. The P stays on the site, and as nearest neighbours has 8 Co at 2.40 Å and 6 Fe at 2.82 Å. By the cell's stress and the host's bulk modulus, each atom of P would hardly change the crystal's volume, by 0.2 Å³. The P has a moment of 0.11 μB, along the host's. It changes the crystal's net moment by +0.80 μB.", "On Fe the P would change the volume by −0.6 Å³, has next to no moment, and has 8 Co at 2.36 Å and 6 Si at 2.86 Å. On Co it would change the volume by +0.7 Å³, has next to no moment, and has 4 Fe at 2.30 Å, 4 Si at 2.54 Å and 6 Co at 2.85 Å.", "No site between the atoms was calculated. Each cell was relaxed again after the P had been pushed 0.3 Å off its place, so that no symmetry could hold it. That gained no more than 0.02 eV. A lower form may still have been missed. Zero-point motion and the entropy of vibrations are left out."]}, "run_times": {"this_property": ["Choice of a supercell: 3 s on 16 vCPUs (AMD EPYC).", "r²SCAN single point, 3 runs (4 atoms, 3,456 k-points, spin-polarised): 11 to 13 s each on 4 vCPUs (AMD EPYC), summing to 36 s.", "r²SCAN single point, 3 runs (64 atoms, 6×6×6 k-mesh, spin-polarised): 68 s to 2.2 min each on 16 vCPUs (AMD EPYC), summing to 5.0 min.", "r²SCAN relaxation in a fixed cell, 9 runs (64 atoms, 3×3×3 k-mesh, spin-polarised): from 28 s (5 steps) to 4.8 min (8 steps) on 16 vCPUs (AMD EPYC), summing to 15 min.", "Together these used 5.5 vCPU-hours.", "Its runs, timed or not, include those on the perfect crystal, but not any shared ones behind its elements' energies and its competing phases."]}}